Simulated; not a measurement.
{"formula": "MgIr2Al", "space_group": "P4/mmm", "property": "electric field gradients and quadrupole couplings", "method": {"name": "r²SCAN", "program": "dft", "known_error": "These runs use's own PAW data, which differ from the ground state's."}, "notes": ["The gradients are for atoms at rest. Vzz is the tensor's principal value of largest size. A coupling is the size of eQVzz/h, for the isotope's tabulated quadrupole moment Q (Stone, IAEA, INDC(NDS)-0833, 2021).", "Spin–orbit coupling is left out, which can move the gradients at and beside Ir. In our tests it moved some heavy elements' by next to nothing, and Bi's in Bi₂Se₃ by over half."], "caution": "Some of these results are doubtful; see the notes after them.", "structure": {"cell": {"a": 4.286, "c": 3.029}, "sites": [["Mg", "1a", 0, 0, 0], ["Ir", "2e", 0, 0.5, 0.5], ["Al", "1c", 0.5, 0.5, 0]], "relaxed_in": "r²SCAN", "starting_structure": "a calculated one from the Open Quantum Materials Database"}, "values": {"sites": {"Mg": {"Vzz_1e21_V_per_m2": -0.23, "asymmetry": 0.0, "isotope": "25Mg", "quadrupole_coupling_size_MHz": 1.1, "highest_NQR_line_MHz": 0.331}, "Ir": {"Vzz_1e21_V_per_m2": 0.67, "asymmetry": 0.27, "Vzz_axis": "at right angles to c", "isotope": "191Ir", "quadrupole_coupling_size_MHz": 13.1, "highest_NQR_line_MHz": 6.65}, "Al": {"Vzz_1e21_V_per_m2": 0.65, "asymmetry": 0.0, "isotope": "27Al", "quadrupole_coupling_size_MHz": 2.29, "highest_NQR_line_MHz": 0.688}}}, "ground_state": {"method": "r²SCAN", "program": "dft", "energy_above_hull_meV_per_atom": 20, "magnetic_order": "none"}, "notes_on_the_results": {"notes": ["At Ir, a coarser mesh of k-points changes the gradient by 18%.", "By Löwdin's projections in the DFT code, Ir's d orbitals hold 8.36 electrons, and dxy + dx²−y² − (dxz + dyz)/2 − dz² is +0.13, with z along the axis of Vzz. These counts move charge from anions to cations, so they compare only between sites with like neighbours, and to about 0.03 electron. A positive imbalance makes Vzz more positive, but uneven p orbitals, which aren't counted, often outweigh it.", "The gradient at Ir is less sure than the known error says.", "At Mg and Al, a coarser mesh of k-points may change the gradient by up to a quarter, or by 0.04 × 10²¹ V/m² where it is small.", "The remaining notes are on the crystal's structure and ground state.", "Another structure of this formula, one from OQMD in space group P4/mmm too but with its atoms arranged differently, lies 18 meV per atom below the crystal."]}, "run_times": {"this_property": ["r²SCAN single point with electric field gradients (4 atoms, 17,576 k-points): 63 s on 4 vCPUs (Intel Xeon).", "r²SCAN single point with electric field gradients on a coarser k-mesh as a check (4 atoms, 7,056 k-points): 53 s on 4 vCPUs (Intel Xeon).", "r²SCAN single point (4 atoms, 3,630 k-points): 19 s on 4 vCPUs (Intel Xeon).", "Together these used 9.0 vCPU-minutes."]}}